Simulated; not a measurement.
{"formula": "Mn2V3Sb(PO4)6", "space_group": "P1", "property": "magnetic ground state among collinear orders", "method": {"name": "r²SCAN+U (U = 1.7 eV on Mn and 1 eV on V)", "program": "dft", "known_error": "On oxides and halides with a U in our tests, it told rightly whether a magnet has a net moment or is an antiferromagnet in 158 of 184, missed measured ordered moments by 0.3 μB on average, and gave an order to 10 of 11 that really have none. Its competing phases and elements may have used any of our builds. Put on one zero, their energies agreed within 0.13 meV per atom in nine of ten, but about one magnetic run in fifty ended in another state."}, "notes": ["The moments are spins alone, and a site's is that within a sphere whose radius is about 0.4 of its atom's shortest bond.", "A label such as Mn2 counts that element's sites, in the structure's order.", "The values with spin–orbit coupling rest on a further run, with no atom moved and the spins started along c. All the others leave it out.", "In our tests on oxides, the gap in r²SCAN with a U missed measured ones by 0.5 eV on average, and was about as often too wide as too narrow.", "With a U, an order of the d orbitals can distort a crystal far more than it really does."], "caution": "Some of these results are doubtful; see the notes after them.", "structure": {"cell": {"a": 8.571, "b": 8.586, "c": 8.588, "alpha": 60.04, "beta": 60.19, "gamma": 89.8}, "sites": [["Mn", "1a", 0, 0, 0], ["Mn", "1a", 0.483, 0.4916, 0.0143], ["V", "1a", 0.071, 0.3556, 0.2843], ["V", "1a", 0.4285, 0.1399, 0.7161], ["V", "1a", 0.5761, 0.8577, 0.2842], ["Sb", "1a", 0.9311, 0.642, 0.713], ["P", "1a", 0.2532, 0.0406, 0.2043], ["P", "1a", 0.254, 0.4547, 0.5008], ["P", "1a", 0.2571, 0.7538, 0.7874], ["P", "1a", 0.7513, 0.5392, 0.4979], ["P", "1a", 0.752, 0.9597, 0.7907], ["P", "1a", 0.7537, 0.2492, 0.2076], ["O", "1a", 0.064, 0.4869, 0.6286], ["O", "1a", 0.0671, 0.8802, 0.4269], ["O", "1a", 0.0688, 0.6922, 0.8143], ["O", "1a", 0.2295, 0.0535, 0.0336], ["O", "1a", 0.2344, 0.2609, 0.6805], ["O", "1a", 0.2341, 0.9126, 0.8235], ["O", "1a", 0.2613, 0.2303, 0.1825], ["O", "1a", 0.2616, 0.4395, 0.3259], ["O", "1a", 0.2689, 0.5877, 0.9652], ["O", "1a", 0.4244, 0.6132, 0.3891], ["O", "1a", 0.429, 0.9986, 0.187], ["O", "1a", 0.4302, 0.8172, 0.5678], ["O", "1a", 0.5678, 0.9864, 0.8176], ["O", "1a", 0.5705, 0.3806, 0.6291], ["O", "1a", 0.5739, 0.1991, 0.4154], ["O", "1a", 0.7393, 0.5602, 0.6782], ["O", "1a", 0.7387, 0.7585, 0.8225], ["O", "1a", 0.7396, 0.4179, 0.0197], ["O", "1a", 0.7637, 0.7349, 0.3272], ["O", "1a", 0.7658, 0.9351, 0.9731], ["O", "1a", 0.7717, 0.0926, 0.1679], ["O", "1a", 0.9293, 0.1105, 0.5743], ["O", "1a", 0.933, 0.5041, 0.381], ["O", "1a", 0.9357, 0.3197, 0.1752]], "relaxed_in": "r²SCAN+U (U = 1.7 eV on Mn and 1 eV on V)", "starting_structure": "a calculated one from the Materials Project"}, "values": {"magnetic_order": "ferrimagnetic", "kind_of_order_is_decided_in_this_method": false, "net_moment_μB_per_formula_unit": 2.0, "magnetisation_T": 0.052, "site_moments_μB": {"Mn2": 4.28, "Mn1": -4.33, "V1": -1.5, "V2": 1.53, "V3": 1.51}, "with_spin_orbit": {"sizes_of_spin_moments_μB": {"Mn": 4.31, "V": 1.51}, "net_spin_moment_μB_per_formula_unit": 2.0}, "without_it_on_the_same_k_points": {"sizes_of_spin_moments_μB": {"Mn": 4.31, "V": 1.51}, "net_spin_moment_μB_per_formula_unit": 2.0}, "list_of_orders": [{"order": "spins opposed in all of the Mn2–V1 pairs at 2.94 Å, all of the Mn1–V1 pairs at 4.96 Å, 2/3 of the Mn2–V2 pairs at 4.97 Å and none of the Mn2–V3 pairs at 4.97 Å", "energy_meV_per_magnetic_atom": -12.6}, {"order": "spins opposed in all of the Mn2–V1 pairs at 2.94 Å, none of the Mn1–V1 pairs at 4.96 Å, 1/3 of the Mn2–V2 pairs at 4.97 Å and all of the Mn2–V3 pairs at 4.97 Å", "energy_meV_per_magnetic_atom": -12.6}, {"order": "spins opposed in all of the Mn2–V1 pairs at 2.94 Å, all of the Mn1–V1 pairs at 4.96 Å, all of the Mn2–V2 pairs at 4.97 Å and none of the Mn2–V3 pairs at 4.97 Å", "energy_meV_per_magnetic_atom": -12.5}, {"order": "the ground state's order (spins opposed in all of the Mn2–V1 pairs at 2.94 Å, none of the Mn1–V1 pairs at 4.96 Å, none of the Mn2–V2 pairs at 4.97 Å and none of the Mn2–V3 pairs at 4.97 Å)", "energy_meV_per_magnetic_atom": -12.2}, {"order": "parallel spins", "energy_meV_per_magnetic_atom": 0}]}, "ground_state": {"method": "r²SCAN+U", "program": "dft", "energy_above_hull_meV_per_atom": 15}, "notes_on_the_results": {"notes": ["By their coarse meshes of k-points, the list's energies can be several meV off.", "The crystal's structure is within 0.1 Å of space group R3.", "The crystal's relaxation began in space group R3 with 36 atoms in the primitive cell, and didn't keep that symmetry.", "The magnetic order is undecided, since the lowest states are too close to rank with confidence. One of them has opposed spins and no net moment, and the values are for another. Spins are opposed in all of the Mn2–V1 pairs at 2.90 Å and in all of the Mn1–V3 pairs at 2.98 Å.", "No state is clearly lower than this one, of those found from 76 collinear starts. The list's distances and energies, per Mn or V atom, are from rougher runs with fewer k-points, on the structure relaxed from parallel spins. With the two compared states relaxed and with the full k-points, this state lies 13.7 meV per Mn or V atom below parallel spins. The list leaves out further states, from −12.4 up.", "The electrons with a U may settle in several states, and this is the lowest that a search found in this cell. The orbitals with a U have less symmetry than the starting structure, and the atoms were free to follow. A run that starts from free atoms' orbitals, with high parallel spins, ends instead in a metal. That lies 28 meV per atom above the lowest state that a search of the orbitals finds, with both on a starting guess that a learned potential had relaxed and DFT hadn't."]}}